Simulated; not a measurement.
{"formula": "HfOS", "space_group": "P2_13", "property": "electric field gradients and quadrupole couplings", "method": {"name": "r²SCAN", "program": "dft", "known_error": "In our tests on 74 crystals, 83 quadrupole couplings of various elements lay typically 10% from the measured ones, and within 25% four times in five, though small ones can be far off."}, "notes": ["The gradients are for atoms at rest. Vzz is the tensor's principal value of largest size. A coupling is the size of eQVzz/h, for the isotope's tabulated quadrupole moment Q (Stone, IAEA, INDC(NDS)-0833, 2021).", "Spin–orbit coupling is left out, which can move the gradients at and beside Hf. In our tests it moved some heavy elements' by next to nothing, and Bi's in Bi₂Se₃ by over half.", "The remaining notes are on the crystal's structure and ground state.", "The gap in r²SCAN is typically 20 to 30% too narrow, by our tests.", "With spin–orbit coupling a gap in r²SCAN is usually too narrow, so it needn't be nearer the real one than the gap without."], "caution": "The crystal's structure or ground state is in some doubt; see the notes after the results.", "values": {"sites": {"Hf": {"Vzz_1e21_V_per_m2": 15.0, "asymmetry": 0.0, "isotope": "177Hf", "quadrupole_coupling_size_MHz": 1221, "highest_NQR_line_MHz": 262}, "O": {"Vzz_1e21_V_per_m2": -2.58, "asymmetry": 0.0, "Vzz_axis": "along ⟨111⟩", "isotope": "17O", "quadrupole_coupling_size_MHz": 1.6, "highest_NQR_line_MHz": 0.479}, "S": {"Vzz_1e21_V_per_m2": -1.93, "asymmetry": 0.0, "isotope": "33S", "quadrupole_coupling_size_MHz": 3.23, "highest_NQR_line_MHz": 1.62}}}, "structure": {"cell": {"a": 5.681}, "sites": [["Hf", "4a", 0.32, 0.32, 0.32], ["O", "4a", 0.9048, 0.9048, 0.9048], ["S", "4a", 0.5812, 0.5812, 0.5812]], "relaxed_in": "r²SCAN", "starting_structure": "a calculated one from the Materials Project"}, "ground_state": {"method": "r²SCAN", "program": "dft", "energy_above_hull_meV_per_atom": 0, "magnetic_order": "none"}, "notes_on_the_results": {"notes": ["By Löwdin's projections, O's p orbital along the axis of Vzz holds 1.70 electrons, and the two across it 1.63 each on average. These counts move charge from anions to cations, so they compare only between sites with like neighbours, and to about 0.03 electron. So small an imbalance says little about the gradient.", "The remaining notes are on the crystal's structure and ground state.", "Learned potentials relaxed some other structures of this formula and put them higher, and DFT didn't calculate them, so one may still be lower."]}, "run_times": {"this_property": ["r²SCAN single point with electric field gradients (12 atoms, 250 k-points): 13 s on 4 vCPUs (AMD EPYC).", "r²SCAN single point (12 atoms, 250 k-points): 17 s on 4 vCPUs (AMD EPYC).", "Together these used 2.0 vCPU-minutes."]}}